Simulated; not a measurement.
{"series": "Loss of F from TaFₙ as a radical, in the gas", "what_changes": "the number of ligands, n", "about": "These values are gathered from the members' own records, and the series may have further members that aren't given here. A pair of members is compared in the methods that have both. The methods disagree on it if two put it in opposite orders, each by more than any stated margin, and it's otherwise too close to tell if one is within that margin. Signs are counted likewise. A percentage is null where the mean size is within the margin. Agreement between methods doesn't show that they're right.", "quantities": [{"quantity": "the reaction's enthalpy at 298 K, in kJ/mol", "methods_and_checks": ["Single points, in Gaussian bases, on PBE0-D3(BJ) structures, with shared vibrational and spin–orbit terms. CCSD(T) is in a triple-zeta basis, with MP2's correction to quadruple zeta. A member may never have been made. The check that follows covers only the members that are marked as within it. On 30 measured transition metals' bond enthalpies (nearly all to F, Cl or methyl, and none of them to Zr or Hf), ωB97M-V is off by a mean of 18 kJ/mol (4.8%), and passes the marks that were set beforehand."], "members": [{"member": "TaF5", "note": "It's within the check.", "ωB97M-V": 573.6, "PBE0-D3(BJ)": 565.1, "r²SCAN-D4": 585.2, "ωB97M(2)": 576.5, "CCSD(T)": 584.2}, {"member": "TaF3", "note": "It's within the check. ωB97M-V is 6% from this reaction's measured enthalpy, which is 602 kJ/mol by the data of Hildenbrand, Thermochemistry of Gaseous Compounds of Metals, SRI report AD-A065763. Either may be at fault. In ωB97M-V the broken-symmetry doublet (a mixture of spins, with ⟨S²⟩ = 1.10 in ωB97M-V) of TaF2 is only 0 kJ/mol higher, which is too little to be sure of its spin.", "ωB97M-V": 636.5, "PBE0-D3(BJ)": 601.9, "r²SCAN-D4": 618.6, "ωB97M(2)": 628.1, "CCSD(T)": 635.4}, {"member": "TaF2", "note": "It's within the check. In ωB97M-V the broken-symmetry doublet (a mixture of spins, with ⟨S²⟩ = 1.10 in ωB97M-V) of TaF2 is only 0 kJ/mol higher, which is too little to be sure of its spin. TaF has a degenerate ground state, whose spin–orbit lowering (about 11 kJ/mol to first order) is treated only roughly, and may be missed in part or wholly. Every method shares that error. The DFT code warned of TaF in CCSD(T) (reference not lowest), so that method's value is less sure. Its own record has more doubts.", "ωB97M-V": 633.3, "PBE0-D3(BJ)": 658.5, "r²SCAN-D4": 688.4, "ωB97M(2)": 652.1, "CCSD(T)": 641.3}, {"member": "TaF", "note": "It's within the check. TaF has a degenerate ground state, whose spin–orbit lowering (about 11 kJ/mol to first order) is treated only roughly, and may be missed in part or wholly. Every method shares that error. Ta has a degenerate ground state, whose spin–orbit lowering (about 47 kJ/mol to first order) is treated only roughly, and may be missed in part or wholly. Every method shares that error. The DFT code warned of TaF in CCSD(T) (reference not lowest), so that method's value is less sure. Its own record has more doubts.", "ωB97M-V": 553.9, "PBE0-D3(BJ)": 551.7, "r²SCAN-D4": 563.6, "ωB97M(2)": 561.8, "CCSD(T)": 564.1}], "agreement": {"margin": 4.0, "all methods": {"on_each_member's_sign": {"agree": 4, "disagree": 0}, "on_each_pair's_order": {"agree": 5, "disagree": 0, "too_close_to_tell": 1}}, "PBE0-D3(BJ) against ωB97M-V": {"on_each_member's_sign": {"agree": 4, "disagree": 0}, "on_each_pair's_order": {"agree": 5, "disagree": 0, "too_close_to_tell": 1}, "mean_difference": -5.02, "mean_absolute_difference_as_percent_of_the_mean_size": 2.9, "mean_absolute_difference_in_changes_between_members_as_percent_of_their_mean_size": 60.4}, "r²SCAN-D4 against ωB97M-V": {"on_each_member's_sign": {"agree": 4, "disagree": 0}, "on_each_pair's_order": {"agree": 5, "disagree": 0, "too_close_to_tell": 1}, "mean_difference": 14.6, "mean_absolute_difference_as_percent_of_the_mean_size": 3.9, "mean_absolute_difference_in_changes_between_members_as_percent_of_their_mean_size": 71.8}, "ωB97M(2) against ωB97M-V": {"on_each_member's_sign": {"agree": 4, "disagree": 0}, "on_each_pair's_order": {"agree": 5, "disagree": 0, "too_close_to_tell": 1}, "mean_difference": 5.3, "mean_absolute_difference_as_percent_of_the_mean_size": 1.6, "mean_absolute_difference_in_changes_between_members_as_percent_of_their_mean_size": 28.2}, "CCSD(T) against ωB97M-V": {"on_each_member's_sign": {"agree": 4, "disagree": 0}, "on_each_pair's_order": {"agree": 5, "disagree": 0, "too_close_to_tell": 1}, "mean_difference": 6.93, "mean_absolute_difference_as_percent_of_the_mean_size": 1.2, "mean_absolute_difference_in_changes_between_members_as_percent_of_their_mean_size": 12.1}}}, {"quantity": "the length of the bond that breaks, in Å", "methods_and_checks": ["Relaxed in PBE0-D3(BJ), in the DFT code. On 33 measured gas-phase bond lengths, PBE0-D3(BJ) is off by a mean of 0.009 Å (0.5%), and passes the marks that were set beforehand."], "members": [{"member": "TaF5", "PBE0-D3(BJ)": 1.873}, {"member": "TaF3", "PBE0-D3(BJ)": 1.828}, {"member": "TaF2", "PBE0-D3(BJ)": 1.874}, {"member": "TaF", "PBE0-D3(BJ)": 1.802}]}]}